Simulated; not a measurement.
{"formula": "W2IrB2", "space_group": "Immm", "property": "electric field gradients and quadrupole couplings", "method": {"name": "r²SCAN", "program": "dft", "known_error": "These runs use's own PAW data, which differ from the ground state's."}, "notes": ["The gradients are for atoms at rest. Vzz is the tensor's principal value of largest size. A coupling is the size of eQVzz/h, for the isotope's tabulated quadrupole moment Q (Stone, IAEA, INDC(NDS)-0833, 2021).", "Spin–orbit coupling is left out, which can move the gradients at and beside W and Ir. In our tests it moved some heavy elements' by next to nothing, and Bi's in Bi₂Se₃ by over half.", "We haven't compared a gradient at W with measurement, so the known error doesn't cover it."], "caution": "Some of these results are doubtful; see the notes after them.", "values": {"sites": {"W": {"Vzz_1e21_V_per_m2": 1.88, "asymmetry": 0.99}, "Ir": {"Vzz_1e21_V_per_m2": 3.14, "asymmetry": 0.53, "Vzz_axis": "along a", "isotope": "191Ir", "quadrupole_coupling_size_MHz": 62.0, "highest_NQR_line_MHz": 32.4}, "B": {"Vzz_1e21_V_per_m2": -0.47, "asymmetry": 0.17, "isotope": "11B", "quadrupole_coupling_size_MHz": 0.46, "highest_NQR_line_MHz": 0.231}}}, "structure": {"cell": {"a": 3.243, "b": 4.734, "c": 7.361}, "sites": [["W", "4i", 0, 0, 0.3057], ["Ir", "2b", 0, 0.5, 0.5], ["B", "4g", 0, 0.3118, 0]], "relaxed_in": "r²SCAN", "starting_structure": "a calculated one from the Alexandria database"}, "ground_state": {"method": "r²SCAN", "program": "dft", "energy_above_hull_meV_per_atom": 56, "magnetic_order": "none"}, "notes_on_the_results": {"notes": ["By Löwdin's projections in the DFT code, Ir's d orbitals hold 7.81 electrons, and dxy + dx²−y² − (dxz + dyz)/2 − dz² is −0.11, with z along the axis of Vzz. These counts move charge from anions to cations, so they compare only between sites with like neighbours, and to about 0.03 electron. A positive imbalance makes Vzz more positive, but uneven p orbitals, which aren't counted, often outweigh it.", "The gradient at Ir is less sure than the known error says.", "At W and B, a coarser mesh of k-points may change the gradient by up to a quarter, or by 0.04 × 10²¹ V/m² where it is small.", "Where the asymmetry is near 1, Vzz's sign and axis say little."]}, "run_times": {"this_property": ["r²SCAN single point with electric field gradients (5 atoms, 6,912 k-points): 37 s on 4 vCPUs (Intel Xeon).", "r²SCAN single point with electric field gradients on a coarser k-mesh as a check (5 atoms, 3,600 k-points): 15 s on 4 vCPUs (Intel Xeon).", "r²SCAN single point (5 atoms, 1,600 k-points): 14 s on 4 vCPUs (AMD EPYC).", "Together these used 4.4 vCPU-minutes."]}}